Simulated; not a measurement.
{"formula": "C11H9BrN4S", "space_group": "Pc", "property": "effective masses", "method": {"name": "r²SCAN+rVV10 without spin–orbit coupling or phonons, as the bare bands' conductivity masses, averaged over each edge's carriers at 300 K", "program": "The DFT code and BoltzTraP2 26.3.1"}, "notes": ["A carrier's mass is the harmonic mean over directions.", "The distance to the next band is the least at one k-point, among the states within 0.1 eV of the edge.", "A density-of-states mass gives the effective density of states at 300 K, and can lie under the conductivity mass where a band isn't parabolic.", "Values are capped at 50 mₑ. A heavier mass is only rough, and the interpolation's noise can make it far too light.", "Coordinates of k are in the reciprocal axes of the conventional cell.", "The remaining notes are on the crystal's structure and ground state.", "In a crystal of molecules, the gap in r²SCAN+rVV10 was typically 35 to 45% narrower than by G₀W₀ in our tests."], "caution": "Some of these results are doubtful; see the notes after them.", "values": {"electron_mass_mₑ": 7.9, "electron_masses_by_direction_mₑ": {"at 28° from [101]": 4.2, "at 22° from [10−1]": 9.7, "along b": 25}, "electron_density_of_states_mass_mₑ": 6.6, "effective_density_of_conduction_states_at_300_K_per_cm3": 4.3e+20, "conduction_bottom_at": "zone-boundary point k = (0, 0.5, 0)", "distance_to_the_next_conduction_band_eV": 0.0, "hole_mass_mₑ": 13, "hole_masses_by_direction_mₑ": {"along c": 4.7, "normal to the bc plane": 46, "along b": "over 50"}, "hole_density_of_states_mass_mₑ": 14, "effective_density_of_valence_states_at_300_K_per_cm3": 1.3e+21, "valence_top_at": "near k = (0.21, 0.5, 0)", "distance_to_the_next_valence_band_eV": 0.0}, "structure": {"cell": {"a": 3.936, "b": 13.285, "c": 10.775, "beta": 98.58}, "sites": [["C", "2a", 0, 0.0741, 0], ["C", "2a", 0.0654, 0.365, 0.5129], ["C", "2a", 0.1418, 0.401, 0.635], ["C", "2a", 0.1658, 0.2174, 0.089], ["C", "2a", 0.164, 0.2698, 0.4801], ["C", "2a", 0.203, 0.3267, 0.1098], ["C", "2a", 0.3272, 0.341, 0.7255], ["C", "2a", 0.3504, 0.21, 0.5723], ["C", "2a", 0.439, 0.2449, 0.6955], ["C", "2a", 0.6561, 0.1853, 0.7916], ["C", "2a", 0.7661, 0.0812, 0.7613], ["H", "2a", -0.0491, 0.3618, 0.1061], ["H", "2a", 0.0563, 0.4748, 0.6593], ["H", "2a", 0.1002, 0.2412, 0.3853], ["H", "2a", 0.3542, 0.34, 0.2014], ["H", "2a", 0.329, 0.3623, 0.0373], ["H", "2a", 0.3866, 0.368, 0.8209], ["H", "2a", 0.4257, 0.1358, 0.5452], ["H", "2a", 0.5871, 0.0462, 0.6868], ["H", "2a", 1.0195, 0.0826, 0.7315], ["N", "2a", 0.2009, 0.0539, 0.1051], ["N", "2a", 0.3077, 0.1451, 0.1611], ["N", "2a", 0.7619, 0.2306, 0.8967], ["N", "2a", 0.9704, 0.1765, 0.9848], ["S", "2a", 0.7763, 0.0061, 0.3916], ["Br", "2a", 0.8222, 0.4513, 0.39]], "relaxed_in": "r²SCAN+rVV10", "starting_structure": "a measured one from the Crystallography Open Database"}, "ground_state": {"method": "r²SCAN+rVV10", "program": "dft", "energy_above_hull_meV_per_atom": 324, "magnetic_order": "none"}, "notes_on_the_results": {"notes": ["Holes, whose edge lies at a point near k = (0.21, 0.5, 0): 4.72 mₑ along c, 45.9 normal to the bc plane and over 620 along b, with a harmonic mean of 12.8. Their density-of-states mass, with all bands and valleys, is 13.8 mₑ. At the edge's own wavevector, the next band lies 0.14 eV lower. Among the states within 0.1 eV of the edge, that vertical distance falls to zero.", "HSE06 puts the conduction bottom at Γ, so the electrons' masses may differ from these."], "on_the_method": {"known_error": "We have no test on crystals of molecules or on bands as narrow as its electrons' and holes', whose masses depend strongly on the functional, and whose real carriers often hop as small polarons."}}, "run_times": {"this_property": ["r²SCAN+rVV10 single point with band energies, 6 runs (52 atoms, 20 k-points): from 6 s (bands at 1 k-point) to 2.7 min (bands at 320 k-points) on 16 vCPUs, summing to 8.6 min.", "BoltzTraP2, band interpolation and Boltzmann transport (52 atoms, 6 bands, 471 irreducible k-points): 3 s on 4 vCPUs (AMD EPYC).", "Together these used 2.3 vCPU-hours."]}}